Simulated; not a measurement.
{"formula": "RbNa2PuI6", "space_group": "R3", "property": "magnetic ground state among collinear orders", "method": {"name": "r²SCAN+rVV10", "program": "dft", "known_error": "On compounds of Ce, Yb and the actinides in our tests, it told rightly whether a magnet has a net moment or is an antiferromagnet in 29 of 41, and gave moments to 30 of 43 that have no magnetic order."}, "notes": ["The moments are spins alone, and a site's is that within a sphere whose radius is about 0.4 of its atom's shortest bond.", "The values with spin–orbit coupling rest on a further run, with no atom moved and the spins started along c. All the others leave it out. A small change in an actinide's spin doesn't show that the coupling matters little.", "A partly filled 5f shell has several states in r²SCAN, and a calculation can end in one that is up to 0.1 eV per atom above the lowest, with another gap and another ranking of the magnetic orders.", "The moments on plutonium are the spins alone, without the orbital moment, which opposes the spin and is usually as large or larger. The real moments on plutonium, and their order, may be quite different, or they may vanish. With five 5f electrons plutonium's real moment is about 1 μB at most, and with six it is zero, so a larger spin here doesn't mean a larger real moment.", "r²SCAN puts the filled 5f levels of plutonium too high and the empty ones too low, so the real gap may be much wider than r²SCAN's, as it was by 1.5 to 2 eV in our tests of three dioxides.", "With spin–orbit coupling a gap in r²SCAN+rVV10 is usually too narrow, so it needn't be nearer the real one than the gap without."], "caution": "Some of these results are doubtful; see the notes after them.", "values": {"magnetic_order": "ferromagnetic", "kind_of_order_is_decided_in_this_method": false, "net_moment_μB_per_formula_unit": 5.0, "magnetisation_T": 0.14, "site_moments_μB": {"Pu": 4.93}, "with_spin_orbit": {"sizes_of_spin_moments_μB": {"Pu": 4.76}, "net_spin_moment_μB_per_formula_unit": 4.87}, "without_it_on_the_same_k_points": {"sizes_of_spin_moments_μB": {"Pu": 4.93}, "net_spin_moment_μB_per_formula_unit": 5.0}, "list_of_orders_from_another_structure_or_filling": [{"order": "spins opposed in 2/3 of the Pu–Pu pairs at 8.05 Å and half at 8.84 Å", "energy_meV_per_magnetic_atom": -25}, {"order": "spins opposed in 2/3 of the Pu–Pu pairs at 8.05 Å and 2/3 at 8.84 Å", "energy_meV_per_magnetic_atom": -25}, {"order": "spins opposed in 2/3 of the Pu–Pu pairs at 8.05 Å and 1/3 at 8.84 Å", "energy_meV_per_magnetic_atom": -21}, {"order": "parallel spins", "energy_meV_per_magnetic_atom": 0}]}, "structure": {"cell": {"a": 8.097, "c": 22.277}, "sites": [["Rb", "3a", 0, 0, 0], ["Na", "3a", 0, 0, 0.1924], ["Na", "3a", 0, 0, 0.7086], ["Pu", "3a", 0, 0, 0.5212], ["I", "9b", 0.0077, 0.3382, 0.1138], ["I", "9b", 0.076, 0.7335, 0.2765]], "relaxed_in": "r²SCAN+rVV10", "starting_structure": "a calculated one from the Alexandria database"}, "ground_state": {"method": "r²SCAN+rVV10", "program": "dft", "energy_above_hull_meV_per_atom": 44}, "notes_on_the_results": {"notes": ["By their coarse meshes of k-points, the list's energies can be several meV off.", "The magnetic order is undecided, since the lowest states are too close to rank with confidence. One of them has opposed spins and no net moment, and the values are for another.", "This is the lowest state found from five collinear starts. The list's distances and energies, per Pu, are from rougher runs with fewer k-points, on the structure to which parallel spins first relaxed. With the two compared states relaxed and with the full k-points, the best other state (spins opposed in 2/3 of the pairs at 8.05 Å and 2/3 at 8.84 Å) lies 0.1 meV per Pu higher. The list leaves out further states, from +0.2 up.", "Parallel spins gain 31 meV per Pu by a distortion that changes the crystal's symmetry, to which an opposed order led, and the comparison allows for that. Much of that gain may come from another filling of the f orbitals, and not from the atoms' moves.", "A distortion to a lower symmetry shifts atoms by up to 0.03 Å, which is averaged out in the structure that is given.", "The list is from before parallel spins gained 31 meV per Pu, so its differences hold much of that gain, and aren't couplings of the spins."]}}